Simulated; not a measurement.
{"material": "amorphous SiO₂/largely crystalline HfO₂ with an oxide layer of 75% Dy and 25% Al", "family": "dipole layers between amorphous silica and largely crystalline hafnia", "design": {"dopant": "Dy", "codopant": "Al", "share": 25}, "added_cations_1e14_per_cm2": {"Al": 1.81, "Dy": 5.44}, "method": "Learned potentials made this structure. NEP89 quenched the two films, and PET-MAD relaxed them, and then, with every mass set to 25 u, melted the middle of the stack at 5000 K, held it at 3200 K for 4.5 ps, cooled it to 1400 K in 9 ps and then to 100 K, and relaxed it. r²SCAN in our DFT code at 500 eV (PAW, Γ point, dipole correction) then relaxed it for up to 12 steps, towards 0.12 eV/Å. Atoms tagged 0 stayed where the potentials put them, and those tagged 2 moved as one body. The undoped stacks' and crystalline oxides' values were calculated beforehand in our DFT code, with the same PAW files. A threshold shift is the vacuum step of a blank, which is the same stack with a layer of HfO₂, less this stack's. The learned potential is poor for open 4f shells, so it melted Y in place of Dy, and only the DFT relaxation tells the two apart. There Dy is trivalent, with its 4f electrons held in the core, so their levels are left out of the gap.", "check_against_measurements": "This method missed its check: for six elements, differences between mean shifts were 0.32 V off, where 0.25 was allowed and predicting no change gives 0.44. That supports a large change's direction, and not its size. The other quantities are unchecked. Measured with Al alone, in other stacks: +40 mV for each 10¹⁴/cm² (Suarez-Segovia et al., IEEE Electron Device Letters), and +0.12 V for 0.56 nm of its oxide (Zheng et al., IEEE Transactions on Electron Devices, 2022). Measured with Dy alone, in other stacks: about −0.25 V from a 1 nm cap, of which an unknown share reached the interface (Van Elshocht et al., Journal of Vacuum Science and Technology B 27, 209, 2009).", "limits": "There is no silicon channel, gate metal or fixed charge, and the layer was put at the interface by hand. The potentials have no explicit long-range electrostatics. PET-MAD's energies favour large dipoles more than r²SCAN's do, so it probably exaggerates differences between layers. The slab's free faces can set its gap. The melt's height is fixed by an assumed volume for each oxide, which the added thickness mostly repeats.", "note": "This is one small glass. Its step scatters from glass to glass by 0.6 to 1.2 V, depending on the layer, so only the mean of many is a prediction. A state's shares are as our DFT code divides it among the atoms, and another division would give other shares.", "caution": "Some of these results are doubtful; see the notes after them.", "zero_of_the_shifts": "The blank only adds HfO₂ to HfO₂, which should shift nothing, yet its vacuum step lies 0.26 ± 0.05 V from that of the stack with no layer, for an unknown cause. So the zero of these shifts is unsure by about that much, and those from the blank were mostly more negative than the measured ones.", "threshold_shift_of_all_cells_V": {"mean": -0.287, "standard_error": 0.082, "cells": 128, "mean_from_the_stack_with_no_layer": -0.023}, "r2SCAN": {"vacuum_step_hafnia_less_silica_eV": -0.488, "slab_gap_eV": 4.169, "highest_filled_state_shares": {"O": 0.95, "Si": 0.0, "Hf": 0.05, "Al": 0.0, "Dy": 0.0}, "lowest_empty_state_shares": {"O": 0.62, "Si": 0.08, "Hf": 0.17, "Al": 0.01, "Dy": 0.12}, "threshold_shift_V": -1.202, "largest_force_left_eV_per_angstrom": 0.053, "dopants": {"Al": {"effective_coordination_number": 3.98, "oxygen_bond_angstrom": 1.763, "share_of_its_oxygens_on_Si": 0.38, "share_of_its_oxygens_on_Hf": 0.38}, "Dy": {"effective_coordination_number": 5.2, "oxygen_bond_angstrom": 2.26, "share_of_its_oxygens_on_Si": 0.56, "share_of_its_oxygens_on_Hf": 0.48}}, "Si_O_Si_bridges": 40, "oxygens_on_one_Si": 16, "O_O_bonds": 0}, "structure_from_the_learned_potentials": {"cell_angstrom": [10.5, 10.5, 29.0], "elements": "O O O O O O O O O Si O O Si Si O Si Si Si O O O O O O O Si O O O O O Si O O O O O O O O O O Si Si Si O Si O O O Si O O O Si Si O O Si Si Si O Si O Si Si O O Si O Si Si O Hf O O O O O O O Hf Hf O O O Hf Hf O Hf O O O Hf Hf O Hf O O O Hf O O O O O O Hf O O O O Hf O O Hf O Hf Hf O O O O Hf O Hf O O O O O Hf O Hf Hf O Hf Hf O Hf O Hf O O Al Dy Dy O O O O Dy Dy Dy O O Dy O O O O O O Al", "tags": "10010001001010111010110111011000110111100011001000000010111011111011000022212112122111212112221111111212121121222111112212211211122222122122212211111111111111111111", "positions_angstrom": [[1.712, 1.222, 10.765], [7.977, 2.748, 6.999], [0.426, 9.484, 7.581], [4.64, 0.814, 18.222], [2.584, 2.646, 5.872], [4.185, 0.449, 6.333], [9.515, 9.741, 5.395], [9.343, 6.017, 13.137], [2.039, 4.202, 7.898], [7.746, 1.691, 8.195], [9.937, 5.049, 15.494], [6.371, 1.012, 7.738], [2.795, 1.348, 9.539], [0.568, 9.525, 5.955], [2.72, 3.254, 12.183], [5.392, 5.325, 9.751], [9.685, 5.727, 11.504], [9.56, 9.828, 8.369], [6.754, 10.494, 10.043], [1.297, 8.131, 5.458], [8.449, 5.798, 10.423], [3.949, 0.272, 9.899], [8.597, 4.931, 5.758], [10.085, 9.259, 12.628], [7.529, 2.339, 9.658], [0.134, 3.854, 16.496], [0.085, 3.268, 6.37], [10.185, 4.218, 11.577], [7.954, 8.313, 11.297], [8.351, 9.051, 7.614], [9.152, 0.88, 8.199], [5.559, 10.349, 6.991], [8.868, 5.037, 17.811], [10.413, 7.146, 11.113], [2.138, 6.81, 7.633], [3.131, 0.712, 13.03], [9.806, 9.426, 9.908], [5.74, 1.719, 11.678], [7.558, 3.511, 14.033], [9.245, 4.48, 8.341], [2.243, 1.184, 8.024], [7.773, 6.522, 7.709], [10.426, 6.173, 14.341], [5.652, 0.72, 15.831], [9.147, 3.828, 6.833], [1.614, 5.299, 5.575], [3.178, 4.002, 10.79], [8.038, 7.598, 5.372], [1.598, 0.23, 5.622], [6.657, 4.666, 8.968], [1.607, 3.85, 6.379], [4.051, 5.562, 8.891], [10.165, 6.702, 6.738], [6.602, 9.758, 5.851], [7.103, 1.362, 10.9], [1.216, 6.734, 6.298], [9.389, 2.772, 16.499], [5.99, 6.707, 10.32], [5.286, 9.887, 9.758], [2.69, 1.112, 6.454], [6.464, 7.749, 11.442], [2.126, 5.165, 10.244], [9.582, 8.572, 11.273], [5.257, 8.918, 11.132], [2.058, 1.685, 12.3], [8.066, 5.465, 8.889], [4.739, 4.505, 11.03], [8.35, 1.275, 11.886], [8.619, 6.443, 6.336], [5.19, 9.317, 8.223], [2.451, 5.576, 8.646], [8.099, 9.102, 6.002], [5.314, 4.247, 21.811], [3.844, 7.748, 23.198], [2.549, 2.5, 23.573], [4.502, 5.093, 13.669], [4.991, 9.497, 23.624], [3.954, 8.003, 17.569], [9.386, 8.08, 18.407], [7.844, 4.249, 21.621], [3.874, 2.754, 14.862], [6.431, 5.997, 22.102], [1.18, 2.5, 22.098], [3.949, 2.592, 19.881], [1.387, 5.998, 19.925], [9.279, 10.472, 15.175], [1.181, 9.499, 22.096], [2.784, 7.705, 19.448], [10.242, 2.497, 23.625], [5.383, 9.35, 18.288], [10.385, 7.637, 15.018], [2.55, 9.502, 23.571], [2.548, 6.003, 23.572], [3.844, 0.747, 23.201], [7.776, 4.523, 19.502], [6.785, 2.743, 19.786], [2.567, 4.136, 19.428], [6.597, 5.993, 20.022], [3.845, 6.03, 19.314], [6.119, 0.81, 14.282], [5.334, 2.715, 18.397], [2.594, 7.749, 21.614], [1.41, 9.708, 15.07], [4.989, 5.996, 23.623], [0.877, 4.487, 17.826], [7.799, 6.0, 23.577], [9.16, 6.047, 20.052], [7.738, 7.679, 19.53], [0.064, 4.25, 21.812], [6.654, 9.362, 19.859], [0.065, 7.75, 21.811], [10.243, 9.499, 23.624], [9.095, 7.749, 23.204], [3.86, 3.996, 17.809], [1.482, 2.465, 19.885], [2.922, 4.52, 14.758], [1.356, 7.756, 17.867], [0.36, 9.64, 18.215], [3.843, 4.246, 23.202], [7.844, 0.749, 21.619], [1.267, 9.541, 19.937], [7.801, 2.501, 23.578], [7.846, 7.748, 21.619], [8.398, 0.935, 16.553], [4.19, 0.033, 15.704], [6.432, 2.499, 22.103], [1.831, 0.461, 17.715], [6.378, 4.493, 17.859], [6.054, 6.063, 15.664], [2.594, 0.749, 21.615], [5.316, 0.749, 21.811], [9.097, 0.747, 23.202], [0.066, 0.749, 21.807], [1.18, 6.0, 22.098], [4.908, 6.0, 17.501], [4.991, 2.498, 23.628], [6.432, 9.498, 22.101], [2.887, 0.837, 19.509], [5.318, 7.748, 21.81], [9.094, 4.248, 23.205], [7.8, 9.501, 23.576], [10.381, 6.239, 18.541], [2.592, 4.249, 21.617], [10.242, 5.999, 23.626], [10.34, 9.327, 14.339], [2.51, 7.948, 15.765], [9.374, 2.748, 12.914], [3.849, 9.424, 19.703], [6.621, 10.185, 16.715], [0.846, 1.786, 13.346], [3.351, 5.873, 16.127], [5.527, 2.998, 13.364], [2.291, 1.188, 15.374], [4.753, 9.858, 13.292], [6.238, 7.376, 12.971], [3.387, 2.837, 9.686], [7.618, 4.548, 15.949], [4.12, 8.013, 14.325], [1.377, 3.269, 15.648], [1.47, 5.802, 14.051], [9.296, 0.324, 18.106], [6.353, 2.107, 16.524], [6.389, 7.524, 18.022], [5.226, 6.621, 14.187]]}, "structure_after_r2SCAN": {"cell_angstrom": [10.5, 10.5, 29.0], "elements": "O O O O O O O O O Si O O Si Si O Si Si Si O O O O O O O Si O O O O O Si O O O O O O O O O O Si Si Si O Si O O O Si O O O Si Si O O Si Si Si O Si O Si Si O O Si O Si Si O Hf O O O O O O O Hf Hf O O O Hf Hf O Hf O O O Hf Hf O Hf O O O Hf O O O O O O Hf O O O O Hf O O Hf O Hf Hf O O O O Hf O Hf O O O O O Hf O Hf Hf O Hf Hf O Hf O Hf O O Al Dy Dy O O O O Dy Dy Dy O O Dy O O O O O O Al", "tags": "10010001001010111010110111011000110111100011001000000010111011111011000022212112122111212112221111111212121121222111112212211211122222122122212211111111111111111111", "positions_angstrom": [[1.592, 1.281, 10.699], [7.977, 2.748, 6.999], [0.426, 9.484, 7.581], [4.068, 1.166, 18.008], [2.584, 2.646, 5.872], [4.185, 0.449, 6.333], [9.515, 9.741, 5.395], [9.01, 6.25, 13.074], [2.039, 4.202, 7.898], [7.746, 1.691, 8.195], [9.499, 5.287, 15.396], [6.371, 1.012, 7.738], [2.742, 1.378, 9.541], [0.568, 9.525, 5.955], [2.558, 3.327, 12.141], [5.381, 5.307, 9.768], [9.579, 5.852, 11.555], [9.56, 9.828, 8.369], [6.686, 10.556, 10.094], [1.297, 8.131, 5.458], [8.442, 5.842, 10.392], [3.894, 0.304, 9.888], [8.597, 4.931, 5.758], [9.826, 9.428, 12.613], [7.516, 2.362, 9.638], [-0.268, 4.096, 16.343], [0.085, 3.268, 6.37], [10.118, 4.372, 11.775], [7.825, 8.328, 11.274], [8.351, 9.051, 7.614], [9.152, 0.88, 8.199], [5.559, 10.349, 6.991], [8.381, 5.239, 17.682], [10.337, 7.256, 11.181], [2.138, 6.81, 7.633], [2.943, 0.836, 12.97], [9.738, 9.448, 9.91], [5.608, 1.85, 11.591], [7.204, 3.722, 13.911], [9.245, 4.48, 8.341], [2.243, 1.184, 8.024], [7.773, 6.522, 7.709], [10.022, 6.44, 14.324], [5.265, 1.044, 15.731], [9.147, 3.828, 6.833], [1.614, 5.299, 5.575], [3.105, 4.037, 10.771], [8.038, 7.598, 5.372], [1.598, 0.23, 5.622], [6.657, 4.666, 8.968], [1.607, 3.85, 6.379], [4.051, 5.562, 8.891], [10.165, 6.702, 6.738], [6.602, 9.758, 5.851], [7.005, 1.464, 10.909], [1.216, 6.734, 6.298], [8.998, 3.008, 16.313], [5.939, 6.665, 10.414], [5.237, 9.931, 9.75], [2.69, 1.112, 6.454], [6.326, 7.806, 11.471], [2.08, 5.22, 10.227], [9.438, 8.647, 11.283], [5.138, 8.939, 11.077], [1.857, 1.771, 12.239], [8.066, 5.465, 8.889], [4.685, 4.484, 11.034], [8.211, 1.45, 11.95], [8.619, 6.443, 6.336], [5.19, 9.317, 8.223], [2.451, 5.576, 8.646], [8.099, 9.102, 6.002], [4.702, 4.615, 21.61], [3.233, 8.116, 22.997], [1.937, 2.869, 23.372], [4.122, 5.302, 13.524], [4.379, 9.866, 23.423], [3.408, 8.277, 17.393], [8.844, 8.41, 18.2], [7.232, 4.617, 21.42], [3.551, 2.965, 14.82], [5.819, 6.366, 21.901], [0.568, 2.869, 21.897], [3.379, 2.913, 19.726], [0.802, 6.354, 19.732], [8.972, 10.687, 15.231], [0.57, 9.868, 21.895], [2.219, 8.031, 19.256], [9.63, 2.866, 23.424], [4.788, 9.687, 18.074], [9.916, 7.891, 15.01], [1.938, 9.87, 23.37], [1.936, 6.372, 23.371], [3.232, 1.116, 23.0], [7.224, 4.858, 19.35], [6.202, 3.088, 19.665], [2.016, 4.48, 19.25], [6.023, 6.359, 19.799], [3.287, 6.359, 19.163], [5.805, 1.061, 14.206], [4.786, 3.033, 18.261], [1.982, 8.118, 21.413], [1.071, 9.91, 14.97], [4.377, 6.365, 23.423], [0.426, 4.806, 17.645], [7.187, 6.368, 23.376], [8.574, 6.424, 19.848], [7.178, 8.056, 19.331], [-0.548, 4.618, 21.611], [6.042, 9.705, 19.657], [-0.547, 8.118, 21.61], [9.631, 9.867, 23.423], [8.483, 8.117, 23.003], [3.338, 4.312, 17.677], [0.899, 2.818, 19.681], [2.582, 4.708, 14.646], [0.828, 8.045, 17.657], [-0.154, 9.941, 17.961], [3.231, 4.615, 23.001], [7.233, 1.117, 21.418], [0.682, 9.881, 19.707], [7.189, 2.869, 23.378], [7.234, 8.116, 21.418], [7.972, 1.216, 16.494], [3.871, 0.227, 15.594], [5.82, 2.868, 21.903], [1.297, 0.818, 17.508], [5.87, 4.78, 17.729], [5.659, 6.286, 15.578], [1.982, 1.118, 21.414], [4.704, 1.118, 21.611], [8.485, 1.116, 23.001], [-0.546, 1.117, 21.607], [0.568, 6.369, 21.897], [4.466, 6.318, 17.41], [4.379, 2.866, 23.427], [5.82, 9.867, 21.9], [2.305, 1.189, 19.326], [4.706, 8.116, 21.61], [8.482, 4.617, 23.004], [7.188, 9.87, 23.376], [9.814, 6.562, 18.345], [1.98, 4.618, 21.416], [9.63, 6.368, 23.425], [9.98, 9.561, 14.32], [2.029, 8.046, 15.566], [9.151, 2.925, 13.055], [3.263, 9.771, 19.486], [6.216, 10.532, 16.663], [0.635, 1.882, 13.266], [3.034, 6.081, 15.955], [5.216, 3.171, 13.232], [1.949, 1.37, 15.312], [4.537, 9.984, 13.251], [6.017, 7.55, 13.009], [3.331, 2.865, 9.686], [7.152, 4.737, 15.85], [3.75, 8.198, 14.198], [0.957, 3.505, 15.467], [1.106, 6.154, 14.12], [8.803, 0.671, 18.084], [5.943, 2.45, 16.404], [5.867, 7.894, 17.804], [4.853, 6.81, 14.103]]}, "notes_on_the_results": {"known_limit": "Where our DFT code holds a lanthanide's 4f shell in the core, it uses pslibrary's PAW files with an added f projector. That projector was set by agreement with VASP, so a repeat in VASP isn't wholly independent. "}, "run_times": ["melt and quench of 2 cells with the learned potential PET-MAD, 64 runs (164 atoms): 2,226 to 5,604 s each on 4 vCPUs (AMD EPYC, Intel Xeon).", "r²SCAN relaxation in our DFT code, 128 runs (164 atoms): 126 to 999 s each on 16 vCPUs (AMD EPYC, Intel Xeon).", "HSE06 single point in our DFT code, 4 runs (164 atoms): 630 to 1,630 s each on 16 vCPUs (AMD EPYC, Intel Xeon)."]}